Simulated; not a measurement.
{"formula": "YTi0.25Cr0.75O3", "space_group": "Pnma", "property": "random alloy", "of": {"alloy": "YTi1-xCrxO3", "x": 0.75}, "method": {"name": "r²SCAN+U (U = 1 eV on Cr and 1.4 eV on Ti) on a special quasirandom cell of 80 atoms, at 0 K and without the entropy of mixing; the gap is HSE06's without spin–orbit coupling, from that cell's highest filled level to its lowest empty one", "program": "The DFT code, and icet 4.0 for the arrangement", "known_error": "In our tests on 44 magnetic insulators of 3d metals, HSE06 missed the measured gap, mostly an edge of absorption, by 0.7 eV on average, and was usually too wide."}, "notes": ["The gap is that of one small arrangement, whose outermost levels may lie on a few atoms, so it can differ in a larger cell.", "In our tests two codes' mixing energies differed by up to 1.3 meV per atom, which here would be 0.03 eV in the interaction parameter.", "HSE06 can hold up the moments of an open d shell, and open a false gap in a compound that is really a metal, or make a real gap far too wide.", "r²SCAN+U can choose the wrong magnetic order for an end member, or give one to a crystal that really has none.", "The cell holds only 4 Ti atoms, so it is a rough stand-in for a random alloy.", "The distances are means over each shared site's 6 nearest atoms.", "The formation energy is relative to hcp Y (ferromagnetic in r²SCAN, unlike the real metal; the moments lower that metal by about 40 meV per Y atom), Cr's fitted energy, Ti's fitted energy and O₂'s fitted energy."], "caution": "Some of these results are doubtful; see the notes after them.", "values": {"band_gap_eV": 2.17, "mixing_energy_meV_per_atom": 3.6, "interaction_parameter_eV_per_shared_site": 0.095, "formation_energy_eV_per_atom": -3.315, "net_spin_moment_μB_per_atom": 0.0, "mean_sizes_of_spin_moments_in_atomic_spheres_μB": {"Cr": 2.38, "Ti": 0.64}, "density_g_per_cm3": 5.61, "volume_Å3_per_atom": 11.12, "volume_above_vegards_law_percent": 0.0, "mean_nearest_neighbour_distances_Å": {"Ti–O": 2.03, "Cr–O": 1.99}}, "structure": {"cell": {"a": 5.592, "b": 7.553, "c": 5.267}, "sites": [["Y", "4c", 0.0697, 0.25, 0.4803], [{"Ti": 0.25, "Cr": 0.75}, "4a", 0, 0, 0], ["O", "4c", 0.462, 0.25, 0.6108], ["O", "8d", 0.1962, 0.5556, 0.6921]], "relaxed_in": "r²SCAN+U", "starting_structure": "one between the relaxed YTiO3 and YCrO3, both begun in the structure of YTiO3, which is a measured one from the Crystallography Open Database"}, "ground_state": {"method": "r²SCAN+U", "program": "dft", "energy_above_hull_meV_per_atom": 14}, "notes_on_the_results": {"notes": ["Among measured and predicted phases the hull is of YCrO3 (Pnma), Y2Ti2O7 (Fd-3m), Y2TiO5 (Pnma) and Cr, and lies 10 meV per atom below the end members in this structure, from which the mixing energy is taken.", "The cell's spins were started in the antiferromagnetic order that was found for YCrO3, with its ions' orbitals filled as in the end members. Another cell, which was started in YTiO3's order, gave a mixing energy of 6.3 meV per atom, at x = 0.75. No other start was tried, so a lower state may exist, and a real alloy's spins may be disordered. The mixing energy is taken from each end member's own lowest state, which for YTiO3 is ferromagnetic.", "A U can give moments to a compound with one d electron that really has none, as it does the metal SrVO₃, and VO₂, whose ions really pair. An end member here has similarly small moments, so the alloy's values may share that doubt.", "The structure is the supercell's average, in YTiO3's symmetry, and the atoms lie up to 0.07 Å from its sites. A learned potential took the relaxation's first steps, and DFT finished it.", "The lowest calculated mixture of competing phases rests on the fitted energy of Cr, with which that metal's compounds are usually off by 0.1 eV for each of its atoms, and seldom by over 0.3. Alloys and other metal-rich compounds of Cr are left out in r²SCAN+U, and one of them might lower the mixture."]}, "run_times": {"this_property": ["r²SCAN+U single point, 13 runs (spin-polarised): from 8 s (20 atoms, 36 k-points) to 36 s (20 atoms, 180 k-points) on 16 vCPUs, summing to 4.3 min.", "r²SCAN+U single point, 18 runs: from 7 s (20 atoms, 24 k-points, spin-polarised, light settings) to 7.1 min (40 atoms, 100 k-points, spin-polarised) on 4 vCPUs, summing to 15 min.", "r²SCAN+U search for the lowest filling of the orbitals, 2 runs (20 atoms, 18 k-points, spin-polarised, light settings): 13 to 68 s each on 4 vCPUs (Intel Xeon 6975P-C).", "r²SCAN+U relaxation (20 atoms, 90 k-points, spin-polarised, 8 steps): 5 s on one H100 GPU.", "r²SCAN+U single point with band energies, 2 runs (20 atoms, 200 k-points, spin-polarised): 33 s (bands at 15 k-points) and 73 s (bands at 72 k-points) on 4 vCPUs.", "r²SCAN+U single point with band energies (20 atoms, 200 k-points, bands at 10 k-points, spin-polarised): 16 s on 16 vCPUs (Intel Xeon).", "The learned potential PET-OMat, first guess at the structure, which DFT may not use (20 atoms): 12 s on 4 vCPUs (AMD EPYC).", "r²SCAN+U single point, 10 runs (20 atoms): from 13 s (54 k-points, light settings) to 20 s (54 k-points, spin-polarised) on 4 vCPUs (AMD EPYC), summing to 2.6 min.", "r²SCAN+U single point, 17 runs (spin-polarised): from 9 s (20 atoms, 54 k-points, light settings) to 5.5 min (80 atoms, 48 k-points) on 16 vCPUs (AMD EPYC), summing to 14 min.", "r²SCAN+U relaxation, 4 runs (spin-polarised): from 15 s (20 atoms, 54 k-points, 5 steps) to 7.0 min (80 atoms, 3×3×3 k-mesh, 6 steps) on 16 vCPUs (AMD EPYC), summing to 11 min.", "r²SCAN+U single point with band energies, 4 runs (spin-polarised): from 23 s (20 atoms, 200 k-points, bands at 51 k-points) to 6.7 min (80 atoms, 48 k-points, bands at 36 k-points) on 16 vCPUs (AMD EPYC), summing to 13 min.", "The learned potential PET-OMat, relaxations of the shaken end members, with the choice of their supercell (80 atoms): 44 s on 4 vCPUs (AMD EPYC).", "icet and the learned potential PET-OMat, search for a special quasirandom structure, and its relaxation to start DFT from (80 atoms): 46 s on 4 vCPUs (AMD EPYC).", "r²SCAN+U relaxation, unconverged (80 atoms, 3×3×3 k-mesh, spin-polarised, 6 steps): 9.4 min on 16 vCPUs (AMD EPYC).", "HSE06 single point (80 atoms, 8 k-points, spin-polarised): 3.1 min on 32 vCPUs (AMD EPYC).", "Together these used 17 vCPU-hours and 5 s of an H100.", "Its runs, timed or not, include those on its pure end members."]}}